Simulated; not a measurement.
{"material": "amorphous Er₀.₅Si₀.₅O₁.₂₇N₀.₃₂ on monolayer MoS₂", "family": "amorphous insulators on monolayer channels", "design": {"channel": "MoS2", "host": "Er", "guest": "Si", "share": 0.5, "nitrogen": 0.2}, "what": "one periodic stack of amorphous Er₀.₅Si₀.₅O₁.₂₇N₀.₃₂ and monolayer MoS₂, with two interfaces", "formula": "Er23Mo12H8N15O62S24Si23", "method": "A stack is periodic, with one perfect trigonal prismatic sheet of 12 formula units between the two faces of a film of the insulator. The film was melted and quenched alone by the learned potential PET-MAD, with every mass set to 25 u, and four hydrogens on each face, which extra anions balance (two H₂O in an oxide). Restraints kept it within 21 Å, the anions apart, and each hydrogen on an anion near its face. That potential, with D3's dispersion, laid the sheet on the film and set the stack's height. Then r²SCAN+rVV10 relaxed its atoms for up to about eight steps at Γ, and r²SCAN at one other k-point lined up the sheet and the film's middle by the potentials at their atoms. The insulator's edges are medians over 6 cells of the glass alone, which PET-MAD quenched and r²SCAN relaxed. They are from PBE0 with 1/ε∞ of exact exchange, in one snapshot of PET-MAD's zero-point and 300 K vibrations. The sheet is cut from the 2H crystal, as r²SCAN+rVV10 relaxes that. Its edges are the free sheet's in HSE06, each moved as spin–orbit coupling moves r²SCAN's. The code is our DFT code, but for the crystal, the spin–orbit shifts and the glass's ε∞, which are VASP's.", "check_against_measurements": {"summary": "This method failed its check, against 20 barriers for holes by photoemission on MoS₂ and WS₂ of one or more layers. A change of insulator was 1.31 eV off (root mean square), where 0.5 was allowed and predicting no change gives 1.28. The values were 1.0 eV off, and the worst, one each of TiO₂ and ZnO, 2.5 eV. Three changes of channel on silica were 0.95 eV off, against 0.57. Six conduction edges by internal photoemission were from 0.4 eV too low to 1.4 eV too high. These figures are from before hydrogen was tethered to the anions in the melt. The channel's gap, which the barrier for electrons subtracts, is unchecked, as are the density, the permittivity and the bonds.", "properties": {}}, "known_limit": "Where our DFT code holds a lanthanide's 4f shell in the core, it uses pslibrary's PAW files with an added f projector. That projector was set by agreement with VASP, so a repeat in VASP isn't wholly independent.", "caveats": ["The barriers rest on the dipoles of the film's faces, which the potential and the assumed amount of hydrogen set, and the standard errors leave that out. The potential feels no long-range field, and nothing keeps a film unpolarised. So a stack's barriers are for the film's middle, between faces whose own can differ by 2 eV. An insulator that is grown on a sheet may meet it quite differently, and its screening of the sheet's gap isn't included.", "A stack has a gap if r²SCAN gives it over 0.3 eV at its one k-point. The others are averaged in, and the mean is unsound if they are the majority.", "The learned potential treated Er as Y. DFT has Er with its 4f shell in the core, so the edges leave out any 4f levels.", "By our own rule, a cell is partly crystallised if its cations' strongest Bragg peak is over half a perfect crystal's. Glassy ones have 0.15 to 0.4 of it, and some lie between.", "The hybrid's gaps of these glasses can miss those of real films by about 2 eV either way. Silica's is 9.9 eV against a measured 8.9 (Afanas'ev and Stesmans, 2000).", "The quick quench leaves defects in some films, such as molecules of water, or silicon with under four anions."], "against_photoemission": "This very pair wasn't compared. In the check's SiO₂ on monolayer MoS₂, the insulator's conduction edge over the channel's valence edge is 1.41 eV above one group's measured value. In the check's SiO₂ on multilayer MoS₂, the insulator's conduction edge over the channel's valence edge is 0.97 eV above one group's measured value. Nitrogen moves the valence edge, and this design may miss by another amount.", "this_stack": {"electron_barrier_ev": 2.942, "hole_barrier_ev": 0.644, "r2scan_gap_at_one_k_point_ev": 1.259}, "mean_of_all_stacks": {"electron_barrier_ev": 2.751, "hole_barrier_ev": 0.829, "percent_with_a_gap": 93.75}, "partly_crystallised": false, "strongest_bragg_peak_of_the_cations": 0.183, "closest_pair_across_without_hydrogen": {"atoms": "S–O", "angstrom": 2.8}, "hydrogens_on_no_anion": 0, "oxygens_with_two_or_more_hydrogens": 2, "silicons_with_under_four_anions": 0, "quench_ps": 14.7, "structure_from_learned_potential": {"lattice_angstrom": [[11.0, 0.0, 0.0], [-5.5, 9.526, 0.0], [0.0, 0.0, 25.72]], "sites_fractional": [["Mo", 0.1613, 0.6815, 0.0715], ["S", 0.8285, 0.3464, 0.0119], ["S", 0.8288, 0.3467, 0.1328], ["Mo", 0.3293, 0.0132, 0.0714], ["S", 0.9939, 0.6786, 0.0114], ["S", 0.9955, 0.6802, 0.1327], ["Mo", 0.1621, 0.1801, 0.0725], ["S", 0.8277, 0.8462, 0.0117], ["S", 0.8285, 0.8465, 0.1327], ["Mo", 0.3295, 0.515, 0.0727], ["S", 0.9952, 0.1798, 0.012], ["S", 0.9943, 0.1786, 0.1322], ["Mo", 0.4959, 0.8472, 0.0722], ["S", 0.1624, 0.5139, 0.0117], ["S", 0.1621, 0.5178, 0.1316], ["Mo", 0.4972, 0.3465, 0.0723], ["S", 0.1622, 0.0148, 0.0125], ["S", 0.1621, 0.0123, 0.1318], ["Mo", 0.662, 0.6802, 0.0725], ["S", 0.3296, 0.3473, 0.0124], ["S", 0.3307, 0.3467, 0.1326], ["Mo", 0.8276, 0.0123, 0.0722], ["S", 0.4958, 0.6805, 0.012], ["S", 0.4957, 0.6813, 0.133], ["Mo", 0.6626, 0.1791, 0.0723], ["S", 0.3294, 0.8469, 0.0114], ["S", 0.3283, 0.8476, 0.1322], ["Mo", 0.8288, 0.5132, 0.0724], ["S", 0.497, 0.1802, 0.0116], ["S", 0.4954, 0.1781, 0.1324], ["Mo", 0.9942, 0.8452, 0.0719], ["S", 0.6627, 0.5138, 0.012], ["S", 0.6626, 0.5139, 0.1329], ["Mo", 0.9951, 0.347, 0.0723], ["S", 0.6623, 0.0133, 0.0117], ["S", 0.6619, 0.013, 0.1329], ["Er", 0.0727, 0.9093, 0.3209], ["O", 0.0738, 0.9515, 0.6935], ["N", 0.3036, 0.1714, 0.6496], ["O", 0.1048, 0.8713, 0.9042], ["Er", 0.7031, 0.2342, 0.7134], ["N", 0.1194, 0.4841, 0.7478], ["Si", 0.749, 0.1856, 0.8269], ["N", 0.7052, 0.0332, 0.4871], ["O", 0.0223, 0.4452, 0.3064], ["Er", 0.0827, 0.1631, 0.5478], ["O", 0.4783, 0.2414, 0.2573], ["Si", 0.7418, 0.7301, 0.7953], ["O", 0.0495, 0.6967, 0.6777], ["O", 0.4263, 0.5195, 0.2679], ["O", 0.8301, 0.2184, 0.5588], ["Si", 0.924, 0.3755, 0.5884], ["N", 0.5541, 0.1485, 0.539], ["O", 0.8052, 0.1495, 0.6688], ["Si", 0.1625, 0.5173, 0.5186], ["O", 0.0856, 0.0468, 0.3832], ["Er", 0.344, 0.8423, 0.3526], ["Si", 0.6879, 0.0748, 0.3431], ["O", 0.3217, 0.8544, 0.8771], ["O", 0.2482, 0.7948, 0.7516], ["O", 0.1182, 0.9662, 0.8068], ["O", 0.105, 0.7525, 0.358], ["O", 0.312, 0.0203, 0.334], ["Si", 0.3857, 0.3061, 0.6038], ["Si", 0.1631, 0.1223, 0.693], ["Er", 0.5026, 0.2104, 0.3596], ["Er", 0.3955, 0.6506, 0.4403], ["Er", 0.8461, 0.481, 0.8186], ["O", 0.7823, 0.7363, 0.7334], ["O", 0.8926, 0.3162, 0.8513], ["O", 0.861, 0.4447, 0.4523], ["N", 0.8083, 0.1282, 0.774], ["O", 0.1632, 0.5873, 0.4636], ["O", 0.0188, 0.1145, 0.4674], ["O", 0.6539, 0.7303, 0.6293], ["O", 0.672, 0.2657, 0.8], ["O", 0.5915, 0.9514, 0.5849], ["O", 0.1293, 0.2724, 0.3152], ["O", 0.9037, 0.6664, 0.5069], ["Er", 0.596, 0.5509, 0.6808], ["O", 0.3814, 0.1385, 0.8311], ["Si", 0.7281, 0.8159, 0.3824], ["O", 0.8426, 0.4956, 0.7326], ["O", 0.3906, 0.2039, 0.4447], ["Si", 0.4689, 0.6758, 0.7751], ["O", 0.5732, 0.6333, 0.8057], ["Si", 0.1879, 0.6351, 0.7804], ["O", 0.1838, 0.0371, 0.2524], ["O", 0.43, 0.5856, 0.7222], ["O", 0.1862, 0.8405, 0.5438], ["Er", 0.2897, 0.2817, 0.2602], ["O", 0.3746, 0.4315, 0.4548], ["N", 0.6745, 0.1591, 0.3982], ["O", 0.7911, 0.4175, 0.5535], ["O", 0.0919, 0.3486, 0.5085], ["Er", 0.8768, 0.8367, 0.6362], ["Er", 0.2567, 0.5698, 0.276], ["O", 0.3095, 0.79, 0.2673], ["O", 0.8455, 0.8587, 0.4289], ["O", 0.961, 0.0655, 0.6196], ["O", 0.2817, 0.1679, 0.7433], ["O", 0.3288, 0.6009, 0.5329], ["Er", 0.2162, 0.285, 0.3958], ["Er", 0.4282, 0.9835, 0.8032], ["O", 0.5909, 0.6673, 0.4], ["Si", 0.9588, 0.1831, 0.6569], ["N", 0.4306, 0.8967, 0.4403], ["Si", 0.7974, 0.5011, 0.4961], ["O", 0.006, 0.3087, 0.3902], ["Si", 0.6625, 0.0784, 0.5445], ["O", 0.8333, 0.6716, 0.8228], ["O", 0.984, 0.9008, 0.5595], ["N", 0.3285, 0.2582, 0.5413], ["O", 0.3211, 0.7019, 0.6458], ["O", 0.3881, 0.4455, 0.6284], ["O", 0.1866, 0.232, 0.8265], ["O", 0.3942, 0.3332, 0.3462], ["O", 0.7883, 0.887, 0.8164], ["O", 0.0678, 0.6417, 0.8159], ["Er", 0.3656, 0.0049, 0.2479], ["Si", 0.7011, 0.9652, 0.8], ["Er", 0.4832, 0.7321, 0.5929], ["O", 0.5522, 0.0426, 0.3073], ["Si", 0.4308, 0.339, 0.4847], ["Er", 0.2263, 0.483, 0.6763], ["Si", 0.6075, 0.9974, 0.4325], ["O", 0.6802, 0.4243, 0.3307], ["O", 0.5522, 0.3392, 0.7089], ["N", 0.6116, 0.4216, 0.5005], ["Er", 0.0208, 0.7854, 0.761], ["N", 0.0871, 0.2205, 0.7024], ["Er", 0.5721, 0.5504, 0.3268], ["N", 0.6285, 0.0213, 0.8472], ["Er", 0.0428, 0.2797, 0.7887], ["Er", 0.8779, 0.244, 0.4604], ["O", 0.8013, 0.6043, 0.6442], ["Si", 0.2417, 0.1294, 0.8103], ["Er", 0.2767, 0.8588, 0.6675], ["O", 0.093, 0.9167, 0.4684], ["O", 0.7901, 0.7827, 0.3301], ["O", 0.1754, 0.3796, 0.2208], ["Si", 0.4167, 0.1865, 0.7027], ["Si", 0.9956, 0.2938, 0.326], ["N", 0.4568, 0.0605, 0.7104], ["Si", 0.6137, 0.317, 0.5518], ["O", 0.3356, 0.6582, 0.8083], ["O", 0.0388, 0.3277, 0.6181], ["N", 0.6641, 0.9298, 0.379], ["N", 0.839, 0.1553, 0.3072], ["Er", 0.349, 0.0061, 0.4925], ["O", 0.5652, 0.8478, 0.7645], ["O", 0.0514, 0.5182, 0.5616], ["N", 0.2857, 0.611, 0.3652], ["Si", 0.8982, 0.556, 0.6741], ["Si", 0.0048, 0.9798, 0.437], ["O", 0.8759, 0.4136, 0.6444], ["O", 0.5536, 0.3495, 0.605], ["Er", 0.0586, 0.5537, 0.3883], ["Si", 0.0386, 0.8189, 0.523], ["H", 0.8255, 0.1368, 0.2685], ["H", 0.7719, 0.4407, 0.3217], ["H", 0.0783, 0.3243, 0.2112], ["H", 0.5735, 0.3057, 0.2473], ["H", 0.1302, 0.9516, 0.9262], ["H", 0.241, 0.8586, 0.8933], ["H", 0.3907, 0.8698, 0.9033], ["H", 0.0928, 0.9011, 0.8694]]}, "structure_after_r2scan": {"lattice_angstrom": [[11.0, 0.0, 0.0], [-5.5, 9.526, 0.0], [0.0, 0.0, 25.72]], "sites_fractional": [["Mo", 0.1623, 0.7073, 0.0747], ["S", 0.8299, 0.3743, 0.0132], ["S", 0.8288, 0.3731, 0.1348], ["Mo", 0.3293, 0.0411, 0.0733], ["S", 0.9961, 0.7062, 0.0136], ["S", 0.9954, 0.7076, 0.1352], ["Mo", 0.1632, 0.2082, 0.0733], ["S", 0.8286, 0.8729, 0.0129], ["S", 0.8294, 0.8738, 0.1346], ["Mo", 0.3297, 0.5405, 0.0746], ["S", 0.9955, 0.2079, 0.0129], ["S", 0.995, 0.2056, 0.1338], ["Mo", 0.4963, 0.874, 0.0744], ["S", 0.1632, 0.5414, 0.0138], ["S", 0.1629, 0.5411, 0.1351], ["Mo", 0.4969, 0.3736, 0.0732], ["S", 0.1622, 0.0409, 0.013], ["S", 0.1622, 0.0413, 0.1336], ["Mo", 0.6625, 0.707, 0.0741], ["S", 0.3302, 0.3753, 0.0128], ["S", 0.3318, 0.3726, 0.1341], ["Mo", 0.8287, 0.0397, 0.0735], ["S", 0.4956, 0.7071, 0.0136], ["S", 0.4962, 0.7072, 0.1353], ["Mo", 0.6629, 0.2065, 0.0736], ["S", 0.329, 0.8729, 0.0136], ["S", 0.3303, 0.8768, 0.1353], ["Mo", 0.8295, 0.5405, 0.0743], ["S", 0.4967, 0.2068, 0.0125], ["S", 0.4961, 0.2062, 0.1341], ["Mo", 0.9954, 0.8734, 0.0737], ["S", 0.6639, 0.5414, 0.0131], ["S", 0.662, 0.5398, 0.1347], ["Mo", 0.9962, 0.3743, 0.0741], ["S", 0.6619, 0.0393, 0.0129], ["S", 0.6632, 0.0408, 0.1349], ["Er", 0.1125, 0.9075, 0.3204], ["O", 0.0652, 0.9396, 0.69], ["N", 0.3007, 0.1662, 0.6481], ["O", 0.0936, 0.8632, 0.9037], ["Er", 0.7005, 0.2294, 0.7115], ["N", 0.1207, 0.4758, 0.7455], ["Si", 0.7467, 0.1817, 0.8232], ["N", 0.7163, 0.0346, 0.4855], ["O", 0.0408, 0.4449, 0.3066], ["Er", 0.0801, 0.1528, 0.5449], ["O", 0.4874, 0.2394, 0.2618], ["Si", 0.741, 0.7254, 0.7942], ["O", 0.0552, 0.6869, 0.6769], ["O", 0.4234, 0.5053, 0.2719], ["O", 0.8279, 0.2086, 0.5595], ["Si", 0.9217, 0.366, 0.5879], ["N", 0.5534, 0.1373, 0.5371], ["O", 0.8031, 0.1465, 0.6666], ["Si", 0.1582, 0.5032, 0.5181], ["O", 0.0992, 0.0335, 0.3797], ["Er", 0.3706, 0.8356, 0.3512], ["Si", 0.6928, 0.0719, 0.343], ["O", 0.3135, 0.8486, 0.8729], ["O", 0.2516, 0.7884, 0.7502], ["O", 0.1092, 0.9497, 0.8034], ["O", 0.1337, 0.7472, 0.3571], ["O", 0.3326, 0.0109, 0.3354], ["Si", 0.3854, 0.3016, 0.6029], ["Si", 0.1577, 0.1112, 0.6905], ["Er", 0.4973, 0.207, 0.3663], ["Er", 0.3942, 0.6448, 0.4459], ["Er", 0.8478, 0.4773, 0.8153], ["O", 0.777, 0.7285, 0.7322], ["O", 0.8923, 0.3123, 0.8468], ["O", 0.861, 0.4457, 0.4497], ["N", 0.804, 0.1221, 0.7705], ["O", 0.1638, 0.5769, 0.4633], ["O", 0.0435, 0.108, 0.4637], ["O", 0.6552, 0.7234, 0.6276], ["O", 0.6724, 0.2645, 0.7963], ["O", 0.5854, 0.9333, 0.58], ["O", 0.1263, 0.256, 0.3167], ["O", 0.9004, 0.6592, 0.509], ["Er", 0.6013, 0.5488, 0.6797], ["O", 0.3705, 0.1221, 0.8289], ["Si", 0.7206, 0.8055, 0.3858], ["O", 0.8421, 0.4922, 0.7309], ["O", 0.3886, 0.1895, 0.4464], ["Si", 0.4679, 0.668, 0.7743], ["O", 0.5729, 0.6294, 0.8065], ["Si", 0.1874, 0.6266, 0.7781], ["O", 0.2093, 0.0334, 0.2526], ["O", 0.4325, 0.5769, 0.7215], ["O", 0.188, 0.8314, 0.5435], ["Er", 0.296, 0.2747, 0.2661], ["O", 0.3718, 0.4191, 0.4509], ["N", 0.6723, 0.1534, 0.3974], ["O", 0.7886, 0.406, 0.5507], ["O", 0.0839, 0.3346, 0.506], ["Er", 0.8767, 0.8331, 0.6314], ["Er", 0.2644, 0.5647, 0.2756], ["O", 0.3223, 0.7855, 0.2671], ["O", 0.8562, 0.8551, 0.4247], ["O", 0.9579, 0.0593, 0.617], ["O", 0.2752, 0.1525, 0.741], ["O", 0.3241, 0.584, 0.5338], ["Er", 0.2015, 0.2664, 0.3986], ["Er", 0.4257, 0.9768, 0.7999], ["O", 0.5911, 0.6736, 0.4161], ["Si", 0.9559, 0.1761, 0.6551], ["N", 0.4351, 0.8861, 0.4416], ["Si", 0.7943, 0.4955, 0.4951], ["O", 0.0054, 0.3024, 0.3907], ["Si", 0.6635, 0.0683, 0.5431], ["O", 0.8357, 0.6676, 0.8201], ["O", 0.9888, 0.8991, 0.556], ["N", 0.3242, 0.2563, 0.5407], ["O", 0.324, 0.6907, 0.6462], ["O", 0.3942, 0.4436, 0.6281], ["O", 0.1741, 0.2149, 0.8228], ["O", 0.3741, 0.3084, 0.3487], ["O", 0.7854, 0.8824, 0.8148], ["O", 0.0646, 0.6346, 0.8113], ["Er", 0.3922, 0.008, 0.2509], ["Si", 0.6975, 0.9598, 0.7976], ["Er", 0.4808, 0.7175, 0.5928], ["O", 0.5616, 0.0285, 0.3037], ["Si", 0.4259, 0.329, 0.4843], ["Er", 0.2308, 0.4742, 0.6759], ["Si", 0.6122, 0.9923, 0.4326], ["O", 0.6515, 0.424, 0.3412], ["O", 0.5482, 0.3342, 0.7067], ["N", 0.6075, 0.4116, 0.4992], ["Er", 0.0144, 0.7741, 0.7565], ["N", 0.0821, 0.2098, 0.7012], ["Er", 0.5324, 0.5399, 0.3425], ["N", 0.6248, 0.0184, 0.8442], ["Er", 0.0378, 0.2712, 0.7851], ["Er", 0.8718, 0.2506, 0.4593], ["O", 0.8076, 0.6059, 0.6435], ["Si", 0.2315, 0.1134, 0.8069], ["Er", 0.2804, 0.8459, 0.6684], ["O", 0.0973, 0.8976, 0.4651], ["O", 0.7394, 0.7407, 0.3326], ["O", 0.1814, 0.3708, 0.2223], ["Si", 0.4144, 0.1797, 0.7006], ["Si", 0.0003, 0.2887, 0.326], ["N", 0.4582, 0.0556, 0.7089], ["Si", 0.6112, 0.3058, 0.5499], ["O", 0.3332, 0.6482, 0.8073], ["O", 0.0393, 0.3237, 0.618], ["N", 0.6676, 0.927, 0.3789], ["N", 0.842, 0.1583, 0.3064], ["Er", 0.3506, 0.9921, 0.4919], ["O", 0.5604, 0.8401, 0.763], ["O", 0.0474, 0.5079, 0.5598], ["N", 0.3067, 0.6023, 0.3649], ["Si", 0.9005, 0.5507, 0.6723], ["Si", 0.017, 0.9681, 0.4336], ["O", 0.8701, 0.406, 0.6426], ["O", 0.552, 0.3388, 0.6031], ["Er", 0.0806, 0.5507, 0.3863], ["Si", 0.0413, 0.8104, 0.5218], ["H", 0.8268, 0.1362, 0.2679], ["H", 0.7513, 0.4658, 0.3389], ["H", 0.0814, 0.3153, 0.2174], ["H", 0.5799, 0.3205, 0.2645], ["H", 0.1196, 0.9484, 0.9226], ["H", 0.2331, 0.8521, 0.8893], ["H", 0.383, 0.8649, 0.899], ["H", 0.0753, 0.8833, 0.8682]]}, "definitions": "The barrier for holes is the channel's valence edge less the insulator's, and that for electrons is the insulator's conduction edge less the channel's. By our own rule, the glass's valence edge passes over one filled level for every 20 anions, which in oxides usually puts it 0.2 to 0.7 eV under the highest, and with nitrogen can put it further. Its conduction edge passes over up to as many empty levels that are spread over fewer than ten atoms.", "run_times": ["r²SCAN and HSE06 on the channel in our DFT code, 2 runs (3 to 12 atoms): 8 to 30 s each on 16 vCPUs (AMD EPYC, Intel Xeon).", "melt, quench and vibrations of the glass with PET-MAD, 6 runs (109 atoms): 1,514 to 2,383 s each on 4 vCPUs (AMD EPYC).", "r²SCAN relaxation of the glass in our DFT code, 6 runs (109 atoms): 130 to 353 s each on 16 vCPUs (AMD EPYC).", "levels of the glass in our DFT code, once with HSE06 and twice with dielectric-dependent PBE0, 6 runs (109 atoms): 195 to 494 s each on 16 vCPUs (AMD EPYC).", "melt and quench of the film with PET-MAD, 16 runs (131 atoms): 1,074 to 2,327 s each on 4 vCPUs (AMD EPYC, Intel Xeon).", "relaxation of the sheet on the film with PET-MAD and D3, 16 runs (167 atoms): 267 to 628 s each on 4 vCPUs (AMD EPYC, Intel Xeon).", "r²SCAN+rVV10 relaxation of the stack in our DFT code, 16 runs (167 atoms): 68 to 155 s each on 16 vCPUs (AMD EPYC, Intel Xeon)."]}